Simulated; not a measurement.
{"series": "On amorphous Al₂O₃ with 7.2 F per nm², one Al atom takes one NMe₂ after another", "what_changes": "their number", "about": "These values are gathered from the members' own records, and the series may have further members that aren't given here. A pair of members is compared in the methods that have both. The methods disagree on it if two put it in opposite orders, each by more than any stated margin, and it's otherwise too close to tell if one is within that margin. Signs are counted likewise. A percentage is null where the mean size is within the margin. Agreement between methods doesn't show that they're right.", "quantities": [{"quantity": "the energy to take up the last ligand from its acid, in eV", "methods_and_checks": ["A model of a step in thermal atomic layer etching. Materials and reagents are varied systematically, so this pair needn't be a known or workable etch. Each value is the energy of its equation's right side less the left, so a large positive one is a very unfavourable step. What isn't in square brackets is a gas. Each gas is the one written molecule, though some would condense or form dimers, as those of Al and Ga do strongly. Plane-wave PAW DFT, with no zero-point terms. Learned potentials proposed the structures, r²SCAN+rVV10 converged them, and any other method is a single point on those. RPBE has no dispersion term, so can put a state that dispersion binds, as it does a large adsorbed molecule, far too high. This sort missed our check against the temperatures at which chlorosilanes and TiCl₄ begin to etch fluoride powders, which tests only an order. Over 17 cases, the energy of an atom's whole removal from one flat face in r²SCAN+rVV10 put 28 of 38 like pairs (74%) in the measured order, where the mark was 75% and chance gives 50%. Those cases rest on seven slabs, and no other ligand or sort of surface was tested. With two or more ligands on the atom, one search alone can miss a far lower form. "], "members": [{"member": "1", "note": "[surface] + HNMe₂ → [Al with 1 NMe₂] + HF. With 1 NMe₂, the Al atom has moved 3.0 Å from its site. NMe₂ is dimethylamide. The whole face can rebuild to a lower form. Its own record lists a doubt.", "r²SCAN+rVV10": 0.58, "HSE06-D3(BJ)": 0.5, "rev-vdW-DF2": 0.35, "RPBE": 0.59, "ωB97M-V": 0.38}, {"member": "2", "note": "[Al with 1 NMe₂] + HNMe₂ → [Al with 2 NMe₂] + HF. With 1 NMe₂, the Al atom has moved 3.0 Å from its site. With 2 NMe₂, the Al atom has moved 2.9 Å from its site. NMe₂ is dimethylamide. The whole face can rebuild to a lower form. Its own record lists a doubt.", "r²SCAN+rVV10": 1.07, "HSE06-D3(BJ)": 0.95, "rev-vdW-DF2": 1.01, "RPBE": 1.49, "ωB97M-V": 0.97}, {"member": "3", "note": "[Al with 2 NMe₂] + HNMe₂ → [Al with 3 NMe₂] + HF. With 2 NMe₂, the Al atom has moved 2.9 Å from its site. With 3 NMe₂, 1 of the surface's own O has changed site. That state's energy includes this, on which the methods can differ much. With 3 NMe₂, the Al atom has moved 4.3 Å from its site, and is already partly removed. NMe₂ is dimethylamide. The whole face can rebuild to a lower form. Its own record lists a doubt.", "r²SCAN+rVV10": 1.72, "HSE06-D3(BJ)": 1.58, "rev-vdW-DF2": 1.73, "RPBE": 2.34, "ωB97M-V": 1.67}], "agreement": {"margin": 0.03, "all methods but RPBE": {"on_each_member's_sign": {"agree": 3, "disagree": 0}, "on_each_pair's_order": {"agree": 3, "disagree": 0}}, "all methods": {"on_each_member's_sign": {"agree": 3, "disagree": 0}, "on_each_pair's_order": {"agree": 3, "disagree": 0}}, "HSE06-D3(BJ) against r²SCAN+rVV10": {"on_each_member's_sign": {"agree": 3, "disagree": 0}, "on_each_pair's_order": {"agree": 3, "disagree": 0}, "mean_difference": -0.113, "mean_absolute_difference_as_percent_of_the_mean_size": 10.1, "mean_absolute_difference_in_changes_between_members_as_percent_of_their_mean_size": 5.3}, "rev-vdW-DF2 against r²SCAN+rVV10": {"on_each_member's_sign": {"agree": 3, "disagree": 0}, "on_each_pair's_order": {"agree": 3, "disagree": 0}, "mean_difference": -0.0933, "mean_absolute_difference_as_percent_of_the_mean_size": 8.9, "mean_absolute_difference_in_changes_between_members_as_percent_of_their_mean_size": 21.1}, "ωB97M-V against r²SCAN+rVV10": {"on_each_member's_sign": {"agree": 3, "disagree": 0}, "on_each_pair's_order": {"agree": 3, "disagree": 0}, "mean_difference": -0.117, "mean_absolute_difference_as_percent_of_the_mean_size": 10.4, "mean_absolute_difference_in_changes_between_members_as_percent_of_their_mean_size": 13.2}, "RPBE against r²SCAN+rVV10": {"on_each_member's_sign": {"agree": 3, "disagree": 0}, "on_each_pair's_order": {"agree": 3, "disagree": 0}, "mean_difference": 0.35, "mean_absolute_difference_as_percent_of_the_mean_size": 31.2, "mean_absolute_difference_in_changes_between_members_as_percent_of_their_mean_size": 53.5}}}, {"quantity": "the energy for the atom to leave with its ligands, in eV", "methods_and_checks": ["A model of a step in thermal atomic layer etching. Materials and reagents are varied systematically, so this pair needn't be a known or workable etch. Each value is the energy of its equation's right side less the left, so a large positive one is a very unfavourable step. What isn't in square brackets is a gas. Each gas is the one written molecule, though some would condense or form dimers, as those of Al and Ga do strongly. Plane-wave PAW DFT, with no zero-point terms. Learned potentials proposed the structures, r²SCAN+rVV10 converged them, and any other method is a single point on those. RPBE has no dispersion term, so can put a state that dispersion binds, as it does a large adsorbed molecule, far too high. This sort missed our check against the temperatures at which chlorosilanes and TiCl₄ begin to etch fluoride powders, which tests only an order. Over 17 cases, the energy of an atom's whole removal from one flat face in r²SCAN+rVV10 put 28 of 38 like pairs (74%) in the measured order, where the mark was 75% and chance gives 50%. Those cases rest on seven slabs, and no other ligand or sort of surface was tested. With two or more ligands on the atom, one search alone can miss a far lower form. "], "members": [{"member": "1", "note": "[Al with 1 NMe₂] → [vacancy] + AlF₂(NMe₂). With 1 NMe₂, the Al atom has moved 3.0 Å from its site. The whole face can rebuild to a lower form. Its own record lists a doubt.", "r²SCAN+rVV10": 3.63, "HSE06-D3(BJ)": 3.55, "rev-vdW-DF2": 3.26, "RPBE": 2.08, "ωB97M-V": 3.64}, {"member": "2", "note": "[Al with 2 NMe₂] → [vacancy] + AlF(NMe₂)₂. With 2 NMe₂, the Al atom has moved 2.9 Å from its site. The whole face can rebuild to a lower form. Its own record lists a doubt.", "r²SCAN+rVV10": 3.68, "HSE06-D3(BJ)": 3.65, "rev-vdW-DF2": 3.32, "RPBE": 1.77, "ωB97M-V": 3.76}, {"member": "3", "note": "[Al with 3 NMe₂] → [vacancy] + Al(NMe₂)₃. With 3 NMe₂, 1 of the surface's own O has changed site. That state's energy includes this, on which the methods can differ much. With 3 NMe₂, the Al atom has moved 4.3 Å from its site, and is already partly removed. The whole face can rebuild to a lower form. Its own record lists a doubt.", "r²SCAN+rVV10": 3.13, "HSE06-D3(BJ)": 3.16, "rev-vdW-DF2": 2.7, "RPBE": 0.72, "ωB97M-V": 3.22}], "agreement": {"margin": 0.03, "all methods but RPBE": {"on_each_member's_sign": {"agree": 3, "disagree": 0}, "on_each_pair's_order": {"agree": 3, "disagree": 0}}, "all methods": {"on_each_member's_sign": {"agree": 3, "disagree": 0}, "on_each_pair's_order": {"agree": 2, "disagree": 1}}, "HSE06-D3(BJ) against r²SCAN+rVV10": {"on_each_member's_sign": {"agree": 3, "disagree": 0}, "on_each_pair's_order": {"agree": 3, "disagree": 0}, "mean_difference": -0.0267, "mean_absolute_difference_as_percent_of_the_mean_size": 1.3, "mean_absolute_difference_in_changes_between_members_as_percent_of_their_mean_size": 20.0}, "rev-vdW-DF2 against r²SCAN+rVV10": {"on_each_member's_sign": {"agree": 3, "disagree": 0}, "on_each_pair's_order": {"agree": 3, "disagree": 0}, "mean_difference": -0.387, "mean_absolute_difference_as_percent_of_the_mean_size": 11.1, "mean_absolute_difference_in_changes_between_members_as_percent_of_their_mean_size": 12.7}, "ωB97M-V against r²SCAN+rVV10": {"on_each_member's_sign": {"agree": 3, "disagree": 0}, "on_each_pair's_order": {"agree": 3, "disagree": 0}, "mean_difference": 0.06, "mean_absolute_difference_as_percent_of_the_mean_size": 1.7, "mean_absolute_difference_in_changes_between_members_as_percent_of_their_mean_size": 14.5}, "RPBE against r²SCAN+rVV10": {"on_each_member's_sign": {"agree": 3, "disagree": 0}, "on_each_pair's_order": {"agree": 2, "disagree": 1}, "mean_difference": -1.96, "mean_absolute_difference_as_percent_of_the_mean_size": 56.2, "mean_absolute_difference_in_changes_between_members_as_percent_of_their_mean_size": 156.4}}}, {"quantity": "the energy of the whole removal from this site, in eV", "methods_and_checks": ["A model of a step in thermal atomic layer etching. Materials and reagents are varied systematically, so this pair needn't be a known or workable etch. Each value is the energy of its equation's right side less the left, so a large positive one is a very unfavourable step. What isn't in square brackets is a gas. Each gas is the one written molecule, though some would condense or form dimers, as those of Al and Ga do strongly. Plane-wave PAW DFT, with no zero-point terms. Learned potentials proposed the structures, r²SCAN+rVV10 converged them, and any other method is a single point on those. RPBE has no dispersion term, so can put a state that dispersion binds, as it does a large adsorbed molecule, far too high. This sort missed our check against the temperatures at which chlorosilanes and TiCl₄ begin to etch fluoride powders, which tests only an order. Over 17 cases, the energy of an atom's whole removal from one flat face in r²SCAN+rVV10 put 28 of 38 like pairs (74%) in the measured order, where the mark was 75% and chance gives 50%. Those cases rest on seven slabs, and no other ligand or sort of surface was tested. With two or more ligands on the atom, one search alone can miss a far lower form. "], "members": [{"member": "1", "note": "[surface] + HNMe₂ → [vacancy] + AlF₂(NMe₂) + HF. The whole face can rebuild to a lower form. Its own record lists a doubt.", "r²SCAN+rVV10": 4.21, "HSE06-D3(BJ)": 4.04, "rev-vdW-DF2": 3.6, "RPBE": 2.67, "ωB97M-V": 4.02}, {"member": "2", "note": "[surface] + 2 HNMe₂ → [vacancy] + AlF(NMe₂)₂ + 2 HF. The whole face can rebuild to a lower form. Its own record lists a doubt.", "r²SCAN+rVV10": 5.33, "HSE06-D3(BJ)": 5.09, "rev-vdW-DF2": 4.67, "RPBE": 3.86, "ωB97M-V": 5.11}, {"member": "3", "note": "[surface] + 3 HNMe₂ → [vacancy] + Al(NMe₂)₃ + 3 HF. The whole face can rebuild to a lower form. Its own record lists a doubt.", "r²SCAN+rVV10": 6.5, "HSE06-D3(BJ)": 6.19, "rev-vdW-DF2": 5.78, "RPBE": 5.14, "ωB97M-V": 6.24}], "agreement": {"margin": 0.03, "all methods but RPBE": {"on_each_member's_sign": {"agree": 3, "disagree": 0}, "on_each_pair's_order": {"agree": 3, "disagree": 0}}, "all methods": {"on_each_member's_sign": {"agree": 3, "disagree": 0}, "on_each_pair's_order": {"agree": 3, "disagree": 0}}, "HSE06-D3(BJ) against r²SCAN+rVV10": {"on_each_member's_sign": {"agree": 3, "disagree": 0}, "on_each_pair's_order": {"agree": 3, "disagree": 0}, "mean_difference": -0.24, "mean_absolute_difference_as_percent_of_the_mean_size": 4.5, "mean_absolute_difference_in_changes_between_members_as_percent_of_their_mean_size": 6.1}, "rev-vdW-DF2 against r²SCAN+rVV10": {"on_each_member's_sign": {"agree": 3, "disagree": 0}, "on_each_pair's_order": {"agree": 3, "disagree": 0}, "mean_difference": -0.663, "mean_absolute_difference_as_percent_of_the_mean_size": 12.4, "mean_absolute_difference_in_changes_between_members_as_percent_of_their_mean_size": 4.8}, "ωB97M-V against r²SCAN+rVV10": {"on_each_member's_sign": {"agree": 3, "disagree": 0}, "on_each_pair's_order": {"agree": 3, "disagree": 0}, "mean_difference": -0.223, "mean_absolute_difference_as_percent_of_the_mean_size": 4.2, "mean_absolute_difference_in_changes_between_members_as_percent_of_their_mean_size": 3.1}, "RPBE against r²SCAN+rVV10": {"on_each_member's_sign": {"agree": 3, "disagree": 0}, "on_each_pair's_order": {"agree": 3, "disagree": 0}, "mean_difference": -1.46, "mean_absolute_difference_as_percent_of_the_mean_size": 27.2, "mean_absolute_difference_in_changes_between_members_as_percent_of_their_mean_size": 7.9}}}, {"quantity": "the energy to take up the last ligand from another reagent, in eV", "methods_and_checks": ["A model of a step in thermal atomic layer etching. Materials and reagents are varied systematically, so this pair needn't be a known or workable etch. Each value is the energy of its equation's right side less the left, so a large positive one is a very unfavourable step. What isn't in square brackets is a gas. Each gas is the one written molecule, though some would condense or form dimers, as those of Al and Ga do strongly. Plane-wave PAW DFT, with no zero-point terms. Learned potentials proposed the structures, r²SCAN+rVV10 converged them, and any other method is a single point on those. RPBE has no dispersion term, so can put a state that dispersion binds, as it does a large adsorbed molecule, far too high. This sort missed our check against the temperatures at which chlorosilanes and TiCl₄ begin to etch fluoride powders, which tests only an order. Over 17 cases, the energy of an atom's whole removal from one flat face in r²SCAN+rVV10 put 28 of 38 like pairs (74%) in the measured order, where the mark was 75% and chance gives 50%. Those cases rest on seven slabs, and no other ligand or sort of surface was tested. With two or more ligands on the atom, one search alone can miss a far lower form. "], "members": [{"member": "1", "note": "[surface] + Ga(NMe₂)₃ → [Al with 1 NMe₂] + GaF(NMe₂)₂. With 1 NMe₂, the Al atom has moved 3.0 Å from its site. The whole face can rebuild to a lower form. Its own record lists a doubt.", "r²SCAN+rVV10": -0.15, "HSE06-D3(BJ)": -0.19, "rev-vdW-DF2": -0.35, "RPBE": -0.32, "ωB97M-V": -0.32}, {"member": "2", "note": "[Al with 1 NMe₂] + Ga(NMe₂)₃ → [Al with 2 NMe₂] + GaF(NMe₂)₂. With 1 NMe₂, the Al atom has moved 3.0 Å from its site. With 2 NMe₂, the Al atom has moved 2.9 Å from its site. The whole face can rebuild to a lower form. Its own record lists a doubt.", "r²SCAN+rVV10": 0.33, "HSE06-D3(BJ)": 0.27, "rev-vdW-DF2": 0.31, "RPBE": 0.58, "ωB97M-V": 0.27}, {"member": "3", "note": "[Al with 2 NMe₂] + Ga(NMe₂)₃ → [Al with 3 NMe₂] + GaF(NMe₂)₂. With 2 NMe₂, the Al atom has moved 2.9 Å from its site. With 3 NMe₂, 1 of the surface's own O has changed site. That state's energy includes this, on which the methods can differ much. With 3 NMe₂, the Al atom has moved 4.3 Å from its site, and is already partly removed. The whole face can rebuild to a lower form. Its own record lists a doubt.", "r²SCAN+rVV10": 0.99, "HSE06-D3(BJ)": 0.9, "rev-vdW-DF2": 1.04, "RPBE": 1.43, "ωB97M-V": 0.98}], "agreement": {"margin": 0.03, "all methods but RPBE": {"on_each_member's_sign": {"agree": 3, "disagree": 0}, "on_each_pair's_order": {"agree": 3, "disagree": 0}}, "all methods": {"on_each_member's_sign": {"agree": 3, "disagree": 0}, "on_each_pair's_order": {"agree": 3, "disagree": 0}}, "HSE06-D3(BJ) against r²SCAN+rVV10": {"on_each_member's_sign": {"agree": 3, "disagree": 0}, "on_each_pair's_order": {"agree": 3, "disagree": 0}, "mean_difference": -0.0633, "mean_absolute_difference_as_percent_of_the_mean_size": 12.9, "mean_absolute_difference_in_changes_between_members_as_percent_of_their_mean_size": 4.4}, "rev-vdW-DF2 against r²SCAN+rVV10": {"on_each_member's_sign": {"agree": 3, "disagree": 0}, "on_each_pair's_order": {"agree": 3, "disagree": 0}, "mean_difference": -0.0567, "mean_absolute_difference_as_percent_of_the_mean_size": 18.4, "mean_absolute_difference_in_changes_between_members_as_percent_of_their_mean_size": 21.9}, "ωB97M-V against r²SCAN+rVV10": {"on_each_member's_sign": {"agree": 3, "disagree": 0}, "on_each_pair's_order": {"agree": 3, "disagree": 0}, "mean_difference": -0.08, "mean_absolute_difference_as_percent_of_the_mean_size": 16.3, "mean_absolute_difference_in_changes_between_members_as_percent_of_their_mean_size": 14.0}, "RPBE against r²SCAN+rVV10": {"on_each_member's_sign": {"agree": 3, "disagree": 0}, "on_each_pair's_order": {"agree": 3, "disagree": 0}, "mean_difference": 0.173, "mean_absolute_difference_as_percent_of_the_mean_size": 58.5, "mean_absolute_difference_in_changes_between_members_as_percent_of_their_mean_size": 53.5}}}, {"quantity": "the energy of the whole removal from this site by that reagent, in eV", "methods_and_checks": ["A model of a step in thermal atomic layer etching. Materials and reagents are varied systematically, so this pair needn't be a known or workable etch. Each value is the energy of its equation's right side less the left, so a large positive one is a very unfavourable step. What isn't in square brackets is a gas. Each gas is the one written molecule, though some would condense or form dimers, as those of Al and Ga do strongly. Plane-wave PAW DFT, with no zero-point terms. Learned potentials proposed the structures, r²SCAN+rVV10 converged them, and any other method is a single point on those. RPBE has no dispersion term, so can put a state that dispersion binds, as it does a large adsorbed molecule, far too high. This sort missed our check against the temperatures at which chlorosilanes and TiCl₄ begin to etch fluoride powders, which tests only an order. Over 17 cases, the energy of an atom's whole removal from one flat face in r²SCAN+rVV10 put 28 of 38 like pairs (74%) in the measured order, where the mark was 75% and chance gives 50%. Those cases rest on seven slabs, and no other ligand or sort of surface was tested. With two or more ligands on the atom, one search alone can miss a far lower form. "], "members": [{"member": "1", "note": "[surface] + Ga(NMe₂)₃ → [vacancy] + AlF₂(NMe₂) + GaF(NMe₂)₂. The whole face can rebuild to a lower form. Its own record lists a doubt.", "r²SCAN+rVV10": 3.48, "HSE06-D3(BJ)": 3.36, "rev-vdW-DF2": 2.91, "RPBE": 1.76, "ωB97M-V": 3.32}, {"member": "2", "note": "[surface] + 2 Ga(NMe₂)₃ → [vacancy] + AlF(NMe₂)₂ + 2 GaF(NMe₂)₂. The whole face can rebuild to a lower form. Its own record lists a doubt.", "r²SCAN+rVV10": 3.86, "HSE06-D3(BJ)": 3.73, "rev-vdW-DF2": 3.29, "RPBE": 2.03, "ωB97M-V": 3.71}, {"member": "3", "note": "[surface] + 3 Ga(NMe₂)₃ → [vacancy] + Al(NMe₂)₃ + 3 GaF(NMe₂)₂. The whole face can rebuild to a lower form. Its own record lists a doubt.", "r²SCAN+rVV10": 4.29, "HSE06-D3(BJ)": 4.14, "rev-vdW-DF2": 3.7, "RPBE": 2.41, "ωB97M-V": 4.14}], "agreement": {"margin": 0.03, "all methods but RPBE": {"on_each_member's_sign": {"agree": 3, "disagree": 0}, "on_each_pair's_order": {"agree": 3, "disagree": 0}}, "all methods": {"on_each_member's_sign": {"agree": 3, "disagree": 0}, "on_each_pair's_order": {"agree": 3, "disagree": 0}}, "HSE06-D3(BJ) against r²SCAN+rVV10": {"on_each_member's_sign": {"agree": 3, "disagree": 0}, "on_each_pair's_order": {"agree": 3, "disagree": 0}, "mean_difference": -0.133, "mean_absolute_difference_as_percent_of_the_mean_size": 3.4, "mean_absolute_difference_in_changes_between_members_as_percent_of_their_mean_size": 3.7}, "rev-vdW-DF2 against r²SCAN+rVV10": {"on_each_member's_sign": {"agree": 3, "disagree": 0}, "on_each_pair's_order": {"agree": 3, "disagree": 0}, "mean_difference": -0.577, "mean_absolute_difference_as_percent_of_the_mean_size": 14.9, "mean_absolute_difference_in_changes_between_members_as_percent_of_their_mean_size": 2.5}, "ωB97M-V against r²SCAN+rVV10": {"on_each_member's_sign": {"agree": 3, "disagree": 0}, "on_each_pair's_order": {"agree": 3, "disagree": 0}, "mean_difference": -0.153, "mean_absolute_difference_as_percent_of_the_mean_size": 4.0, "mean_absolute_difference_in_changes_between_members_as_percent_of_their_mean_size": 1.2}, "RPBE against r²SCAN+rVV10": {"on_each_member's_sign": {"agree": 3, "disagree": 0}, "on_each_pair's_order": {"agree": 3, "disagree": 0}, "mean_difference": -1.81, "mean_absolute_difference_as_percent_of_the_mean_size": 46.7, "mean_absolute_difference_in_changes_between_members_as_percent_of_their_mean_size": 19.8}}}]}